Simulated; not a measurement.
{"formula": "Ca3AsCl3", "space_group": "Pm-3m", "property": "phonon spectrum", "method": {"name": "harmonic phonons by finite displacements in r²SCAN+rVV10", "program": "The DFT code for the forces and phonopy 4.13 for the interpolation, with our own scripts for the force constants and sums", "known_error": "In our tests of r²SCAN on insulators without moments, the highest optical frequency at Γ, without any longitudinal shift, was typically 1.3% from the measured one (91 crystals) and the entropy at 298 K 1.2% (62), with nine in ten within about 6 and 4%, but one soft polar mode was 30% too low."}, "notes": ["The force constants are from frozen waves at 10 distinct wavevectors, on a superlattice that is at least 22 Å across.", "The LO–TO splitting is from Born charges and ε∞ found by perturbation theory with r²SCAN.", "The optical frequencies at Γ are without the shift of the longitudinal modes.", "The sums over the modes are given whether or not the crystal survives to each temperature, and leave out anharmonicity and thermal expansion.", "An instability between the calculated wavevectors could be missed, as could a weak one to a uniform strain.", "The Debye temperature is that of a Debye spectrum with the same mean frequency, and can lie far from the usual one, which rests on the sound waves.", "The dispersion's lines are in the reciprocal axes of the conventional cell, and run from Γ up to the wave that doubles the primitive cell. A point with * is interpolated, which is least sure for the lowest branches, and can make a real mode imaginary. At ζ = 0 the longitudinal modes have their shift for that direction.", "The remaining notes are on the crystal's structure and ground state.", "The gap in r²SCAN+rVV10 is typically 20 to 30% too narrow, by our tests."], "values": {"has_imaginary_modes": false, "highest_frequency_cm-1": 304, "optical_frequencies_at_gamma_cm-1": [74, 74, 74, 91, 91, 91, 138, 138, 138, 184, 184, 184, 186, 186, 186, 249, 249, 249], "highest_longitudinal_frequency_at_gamma_cm-1": 304, "frequencies_at_zone_boundary_cm-1": {"M": [56, 76, 89, 102, 102, 106, 113, 149, 149, 158, 166, 166, 184, 186, 186, 202, 202, 210, 226, 250, 283], "R": [57, 57, 102, 114, 114, 114, 149, 149, 149, 158, 158, 158, 202, 202, 202, 209, 209, 225, 225, 225, 301], "X": [59, 59, 67, 67, 73, 106, 106, 128, 128, 157, 162, 174, 175, 185, 185, 186, 186, 211, 249, 249, 268]}, "dispersion_cm-1": {"(ζ, 0, 0)": {"ζ = 0": [0, 0, 0, 74, 74, 75, 91, 91, 91, 138, 138, 142, 184, 184, 184, 186, 186, 220, 249, 249, 304], "ζ = 1/8*": [20, 20, 43, 74, 74, 78, 92, 92, 101, 137, 137, 150, 184, 184, 185, 186, 186, 217, 249, 249, 300], "ζ = 1/4": [38, 38, 67, 74, 74, 96, 96, 100, 123, 134, 134, 171, 184, 184, 185, 186, 186, 209, 249, 249, 290], "ζ = 3/8*": [52, 52, 71, 71, 72, 102, 102, 130, 130, 134, 147, 181, 185, 185, 186, 186, 187, 202, 249, 249, 276], "ζ = 1/2": [59, 59, 67, 67, 73, 106, 106, 128, 128, 157, 162, 174, 175, 185, 185, 186, 186, 211, 249, 249, 268]}, "(ζ, ζ, 0)": {"ζ = 0": [0, 0, 0, 74, 74, 75, 91, 91, 91, 138, 138, 142, 184, 184, 184, 186, 186, 220, 249, 249, 304], "ζ = 1/8*": [29, 40, 52, 75, 75, 82, 93, 97, 106, 136, 143, 151, 183, 184, 185, 186, 187, 218, 245, 249, 300], "ζ = 1/4": [55, 60, 78, 79, 90, 97, 110, 111, 130, 143, 154, 163, 181, 184, 185, 186, 196, 214, 235, 249, 294], "ζ = 3/8*": [58, 72, 86, 88, 101, 109, 119, 133, 140, 158, 161, 174, 182, 185, 186, 193, 194, 221, 222, 250, 287], "ζ = 1/2": [56, 76, 89, 102, 102, 106, 113, 149, 149, 158, 166, 166, 184, 186, 186, 202, 202, 210, 226, 250, 283]}, "(ζ, ζ, ζ)": {"ζ = 0": [0, 0, 0, 74, 74, 75, 91, 91, 91, 138, 138, 142, 184, 184, 184, 186, 186, 220, 249, 249, 304], "ζ = 1/8*": [44, 44, 60, 75, 75, 87, 94, 107, 107, 142, 142, 151, 181, 185, 185, 188, 188, 218, 245, 245, 301], "ζ = 1/4": [62, 62, 87, 90, 90, 101, 133, 135, 135, 150, 150, 163, 173, 182, 182, 199, 199, 219, 235, 235, 299], "ζ = 3/8*": [60, 60, 98, 109, 109, 109, 145, 145, 155, 159, 159, 163, 180, 190, 190, 214, 214, 223, 223, 227, 299], "ζ = 1/2": [57, 57, 102, 114, 114, 114, 149, 149, 149, 158, 158, 158, 202, 202, 202, 209, 209, 225, 225, 225, 301]}}, "density_of_states": {"bin_width_cm-1": 20, "percent_of_modes": [0, 0, 4, 10, 9, 10, 7, 10, 12, 16, 7, 6, 5, 0, 4, 0]}, "mean_frequency_cm-1": 156, "mean_frequency_by_element_cm-1": {"Ca": 175, "As": 161, "Cl": 134}, "debye_temperature_of_the_mean_frequency_K": 299, "widest_gap_cm-1": 18, "branch_groups": [{"branches": 20, "range_cm-1": [0, 250], "kinetic_energy_percent": {"Cl": 44, "Ca": 41, "As": 14}}, {"branches": 1, "range_cm-1": [268, 304], "kinetic_energy_percent": {"Ca": 79, "Cl": 11, "As": 10}}], "zero_point_energy_meV_per_atom": 29.0, "vibrational_free_energy_meV_per_atom": {"50 K": 28, "100 K": 24, "200 K": 4, "298 K": -27, "600 K": -166, "1000 K": -410}, "vibrational_entropy_J_per_K_mol_atoms": {"50 K": 3.7, "100 K": 12.1, "200 K": 25.9, "298 K": 35.0, "600 K": 52.0, "1000 K": 64.6}, "isochoric_heat_capacity_J_per_K_mol_atoms": {"50 K": 7.7, "100 K": 16.6, "200 K": 22.2, "298 K": 23.6, "600 K": 24.6, "1000 K": 24.8}, "isochoric_specific_heat_at_298_K_J_per_g_K": 0.549, "mean_on_site_force_constant_N_per_m": {"Ca": 82, "As": 128, "Cl": 44}, "rms_displacement_along_one_axis_at_298_K_Å": {"Ca": 0.104, "As": 0.083, "Cl": 0.146}, "rms_displacement_along_one_axis_at_0_K_Å": {"Ca": 0.053, "As": 0.041, "Cl": 0.066}}, "structure": {"cell": {"a": 5.716}, "sites": [["Ca", "3c", 0, 0.5, 0.5], ["As", "1b", 0.5, 0.5, 0.5], ["Cl", "3d", 0.5, 0, 0]], "relaxed_in": "r²SCAN+rVV10", "starting_structure": "a calculated one from the Materials Project"}, "ground_state": {"method": "r²SCAN+rVV10", "program": "dft", "energy_above_hull_meV_per_atom": 0, "magnetic_order": "none"}, "notes_on_the_results": {"notes": ["The zone's boundary is listed only where a wave doubles the cell. The softest mode there has 99% of its kinetic energy on Cl. Cl moves furthest."]}, "run_times": {"this_property": ["r²SCAN+rVV10 single point, 5 runs (7 atoms, 128 k-points): 9 to 21 s each on 4 vCPUs (AMD EPYC), summing to 86 s.", "r²SCAN+rVV10 single point, 25 runs: from 11 s (14 atoms, 64 k-points) to 27 s (28 atoms, 32 k-points) on 16 vCPUs (AMD EPYC), summing to 8.6 min.", "r²SCAN DFPT permittivity and Born charges with their ground state (7 atoms, 5×5×5 k-mesh, further k-points of its own for the field's response): 20 s on 4 vCPUs (AMD EPYC).", "phonopy, phonon spectrum and thermal properties from given force constants (7 atoms): 2 s on 4 vCPUs (AMD EPYC).", "phonopy, phonon density of states from given force constants (7 atoms): 2 s on 4 vCPUs (AMD EPYC).", "phonopy, phonon dispersion from given force constants (7 atoms): 2 s on 4 vCPUs (AMD EPYC).", "Together these used 2.4 vCPU-hours."]}}